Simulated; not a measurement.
{"formula": "PdO2", "space_group": "R-3m", "property": "effective masses", "method": {"name": "r²SCAN+rVV10 without spin–orbit coupling or phonons, as the bare bands' conductivity masses, averaged over each edge's carriers at 300 K", "program": "The DFT code and BoltzTraP2 26.3.1"}, "notes": ["A carrier's mass is the harmonic mean over directions.", "The distance to the next band is the least at one k-point, among the states within 0.1 eV of the edge.", "Coordinates of k are in the reciprocal axes of the conventional cell.", "The remaining notes are on the crystal's structure and ground state.", "In our tests on compounds of Rh, Ir, Pd, Pt or Au with oxygen or a halogen, the gap in r²SCAN+rVV10 was typically 30 to 50% narrower than HSE06's, which may itself be too wide."], "caution": "Some of these results are doubtful; see the notes after them.", "values": {"electron_mass_mₑ": 1.2, "electron_masses_by_direction_mₑ": {"in the ab plane": 1.0, "along c": 1.5}, "electron_density_of_states_mass_mₑ": 3.9, "effective_density_of_conduction_states_at_300_K_per_cm3": 2e+20, "conduction_bottom_at": "near k = (0, 0.31, 0.97)", "distance_to_the_next_conduction_band_eV": 1.05, "hole_mass_mₑ": 3.8, "hole_masses_by_direction_mₑ": {"in the ab plane": 4.6, "along c": 2.9}, "hole_density_of_states_mass_mₑ": 8.4, "effective_density_of_valence_states_at_300_K_per_cm3": 6.1e+20, "valence_top_at": "near k = (0, 0.1, 1.48)", "distance_to_the_next_valence_band_eV": 1.21}, "structure": {"cell": {"a": 3.036, "c": 14.631}, "sites": [["Pd", "3a", 0, 0, 0], ["O", "6c", 0, 0, 0.4002]], "relaxed_in": "r²SCAN+rVV10", "starting_structure": "a calculated one from the Alexandria database"}, "ground_state": {"method": "r²SCAN+rVV10", "program": "dft", "energy_above_hull_meV_per_atom": 68, "magnetic_order": "none"}, "notes_on_the_results": {"notes": ["HSE06 puts the valence top near k = (0.07, 0.07, 1.5), so the holes' masses may differ from these.", "The gap of these bands, 1.35 eV, is well under HSE06's with spin–orbit coupling, 2.74, so their edges may be other states than the real ones, or have other shapes.", "The remaining notes are on the crystal's structure and ground state.", "The crystal lies 68 meV per atom above another structure of this formula, one built by analogy with a form of PtO₂, in space group Pnnm."], "on_the_method": {"known_error": "We have no test on bands as narrow as its holes', whose masses depend strongly on the functional, and whose real carriers often hop as small polarons."}}, "run_times": {"this_property": ["r²SCAN+rVV10 single point with band energies, 6 runs (3 atoms, 256 k-points): from 5 s (bands at 2 k-points) to 10 s (bands at 320 k-points) on 4 vCPUs, summing to 47 s.", "BoltzTraP2, band interpolation and Boltzmann transport (3 atoms, 2 bands, 637 irreducible k-points): 15 s on 4 vCPUs (AMD EPYC).", "Together these used 4.1 vCPU-minutes."]}}